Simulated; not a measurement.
{"material": "AuPb₃ on 3C-SiC(001)", "family": "contacts to silicon carbide", "design": {"semiconductor": "3C-SiC", "face": "(001)", "contact": "AuPb3"}, "name": "AuPb₃ on 3C-SiC(001)", "semiconductor": "3C-SiC", "semiconductor_face": "(001)", "contact": "AuPb3", "contact_structure": "relaxed from COD 1510273", "contact_space_group": "I-42m", "spin": "none, so any magnetic order is left out", "terminating_element": null, "segregated_element": null, "method": "Periodic cells of alternating semiconductor and contact, each with two interfaces and its own orientation of the contact, which takes the strain. The learned potential PET-MAD chose each cell's endings and arrangement. Our DFT code then relaxed all but the semiconductor's middle in r²SCAN (PAW, 480 eV). A barrier joins r²SCAN's Fermi level to the bulk's HSE06 band edges through the electrostatic potential in that middle, with spin–orbit coupling in the valence edge. It and the interface energy are means of the cell's two interfaces. The interface energy is against the bulk semiconductor and the strained contact, whose strain energy is the learned potential's, at the chemical potentials given, which are in the middle of any range that is left free, and against the pure element for any added atoms. That with no reservoir has each cell at the potentials that favour it least, of those that the two crystals allow. A relaxation has settled once its forces are under 0.12 eV/Å and the next step promises under 0.03 eV, or once they are under 0.35 eV/Å and two steps have gained under 0.03 eV.", "check_against_measurements": {"summary": "This method failed its comparison with measurements on such contacts. Against 8 published barriers of cleanly laid or reacted contacts on bare 6H-SiC, it was 0.39 eV off (root mean square), and 0.18 eV too high on average. Seven more, on oxygen-covered 3C-SiC, were 0.71 eV too low. Over all 15, the difference between two contacts was 0.51 eV off, which is worse than the 0.41 eV of predicting none, and had the right sign in only 12 of 23 pairs that differ by 0.2 eV or more. Most compounds, and interface energies, are unchecked. The calculated gaps are 0.11 to 0.14 eV under the measured ones in Hara's thesis (Kyoto University). So these values are this method's, and aren't known to be a real contact's.", "properties": {}}, "notes": ["with one cell, the barrier is that of the arrangement found, and another search could give a different one", "every interface is clean and at 0 K; the search lets the outer 3 to 4 Å of each crystal mix, which for a reactive metal can take up most or all of the contact, as that may be only 11 Å thick", "the search is short and can miss the lowest arrangement, and the barriers have no image lowering or band bending", "the k-mesh is shifted to leave out the zone's centre, so states at a band's very edge aren't sampled; a negative barrier means that the Fermi level lies in the band, and its size is rough", "VASP supplied the band edges' small steps from the k-mesh to the true extrema, and the spin–orbit shift"], "electron_barrier_eV": 0.49, "hole_barrier_eV": 1.73, "hse06_band_gap_eV": 2.22, "interface_energy_J_per_m2": 1.62, "interface_energy_with_no_reservoir_J_per_m2": 1.94, "values_are": "means over the cells", "cells_without_a_result": 0, "barrier_standard_error_eV": 0.27, "barrier_standard_error_is": "from the 0.27 eV by which such a contact's cells usually scatter", "chemical_potentials_against_the_elements_eV": {"Si": -0.36, "C": -0.36, "Au": -0.13, "Pb": -0.04}, "cells": [{"contact_face": "(100)", "contact_strains_percent": [3.0, 1.5], "area_angstrom2": 75.8, "formula": "C80Au10Pb25Si88", "electron_barrier_eV": 0.49, "hole_barrier_eV": 1.73, "interface_energy_J_per_m2": 1.62, "k_mesh": [4, 2, 1], "largest_force_eV_per_angstrom": 0.056, "relaxation_settled": true, "thickest_mixed_layer_angstrom": 0.0, "contact_atoms": 35, "contact_atoms_over_3.6_angstrom_from_the_semiconductors": 20, "structure_from_the_learned_potential": {"lattice_angstrom": [[6.157, 0.0, 0.0], [0.0, 12.314, 0.0], [-2.872, 6.435, 37.069]], "species": ["Pb", "Pb", "Pb", "Pb", "Pb", "Pb", "Au", "Au", "Au", "Si", "Si", "Si", "Si", "Si", "Si", "Si", "Si", "C", "C", "C", "C", "C", "C", "C", "C", "Si", "Si", "Si", "Si", "Si", "Si", "Si", "Si", "C", "C", "C", "C", "C", "C", "C", "C", "Si", "Si", "Si", "Si", "Si", "Si", "Si", "Si", "C", "C", "C", "C", "C", "C", "C", "C", "Si", "Si", "Si", "Si", "Si", "Si", "Si", "Si", "C", "C", "C", "C", "C", "C", "C", "C", "Si", "Si", "Si", "Si", "Si", "Si", "Si", "Si", "C", "C", "C", "C", "C", "C", "C", "C", "Si", "Si", "Si", "Si", "Si", "Si", "Si", "Si", "C", "C", "C", "C", "C", "C", "C", "C", "Si", "Si", "Si", "Si", "Si", "Si", "Si", "Si", "C", "C", "C", "C", "C", "C", "C", "C", "Si", "Si", "Si", "Si", "Si", "Si", "Si", "Si", "C", "C", "C", "C", "C", "C", "C", "C", "Si", "Si", "Si", "Si", "Si", "Si", "Si", "Si", "C", "C", "C", "C", "C", "C", "C", "C", "Si", "Si", "Si", "Si", "Si", "Si", "Si", "Si", "C", "C", "C", "C", "C", "C", "C", "C", "Si", "Si", "Si", "Si", "Si", "Si", "Si", "Si", "Au", "Au", "Au", "Pb", "Pb", "Pb", "Pb", "Pb", "Pb", "Pb", "Pb", "Pb", "Pb", "Au", "Pb", "Au", "Pb", "Pb", "Pb", "Pb", "Pb", "Au", "Au", "Pb", "Pb", "Pb"], "cartesian_positions_angstrom": [[0.54, 10.205, -14.938], [3.437, 8.099, -14.482], [2.741, 4.268, -13.276], [0.083, 1.237, -12.928], [3.196, 11.137, -12.958], [6.156, 7.736, -12.326], [6.141, 4.604, -12.067], [0.006, 10.709, -12.088], [3.076, 1.597, -12.031], [4.368, 4.63, -10.375], [1.864, 7.702, -10.314], [4.289, 7.697, -10.318], [4.809, 1.554, -10.333], [1.771, 4.631, -10.352], [1.718, 10.769, -10.348], [1.35, 1.553, -10.32], [4.464, 10.768, -10.327], [4.612, 3.093, -9.271], [1.553, 6.16, -9.265], [4.587, 6.156, -9.266], [1.545, 0.002, -9.27], [1.536, 3.094, -9.267], [1.565, 9.243, -9.255], [4.623, 0.005, -9.267], [4.598, 9.235, -9.253], [6.15, 6.164, -8.21], [0.003, 9.23, -8.197], [6.151, 3.11, -8.179], [3.078, 3.07, -8.17], [3.082, 0.018, -8.171], [0.004, 12.302, -8.172], [3.075, 6.151, -8.139], [3.08, 9.248, -8.132], [6.156, 7.696, -7.102], [0.0, 1.547, -7.102], [6.153, 4.637, -7.091], [0.002, 10.766, -7.091], [3.076, 4.607, -7.074], [3.08, 10.795, -7.074], [3.078, 1.542, -7.08], [3.076, 7.699, -7.065], [4.619, 4.62, -5.987], [1.534, 4.619, -5.989], [1.535, 1.544, -5.992], [4.622, 7.697, -5.989], [4.622, 1.543, -5.992], [4.623, 10.778, -5.987], [1.532, 7.695, -5.988], [1.537, 10.778, -5.986], [1.537, 0.005, -4.903], [1.536, 3.08, -4.902], [1.537, 6.157, -4.901], [1.537, 9.237, -4.903], [4.62, 0.004, -4.903], [4.62, 3.079, -4.902], [4.619, 6.159, -4.901], [4.62, 9.237, -4.903], [3.079, 9.236, -3.81], [3.079, 0.0, -3.81], [3.079, 3.079, -3.81], [3.079, 6.157, -3.81], [6.157, 9.236, -3.81], [6.157, 0.0, -3.81], [6.157, 3.079, -3.81], [0.0, 6.157, -3.81], [3.079, 10.775, -2.721], [3.079, 1.539, -2.721], [3.079, 4.618, -2.721], [3.079, 7.696, -2.721], [6.157, 10.775, -2.721], [6.157, 1.539, -2.721], [6.157, 4.618, -2.721], [0.0, 7.696, -2.721], [4.618, 7.696, -1.633], [4.618, 10.775, -1.633], [4.618, 1.539, -1.633], [4.618, 4.618, -1.633], [1.539, 7.696, -1.633], [1.539, 10.775, -1.633], [1.539, 1.539, -1.633], [1.539, 4.618, -1.633], [4.618, 9.236, -0.544], [4.618, 0.0, -0.544], [4.618, 3.079, -0.544], [4.618, 6.157, -0.544], [1.539, 9.236, -0.544], [1.539, 0.0, -0.544], [1.539, 3.079, -0.544], [1.539, 6.157, -0.544], [0.0, 6.157, 0.544], [0.0, 9.236, 0.544], [0.0, 0.0, 0.544], [0.0, 3.079, 0.544], [3.079, 6.157, 0.544], [3.079, 9.236, 0.544], [3.079, 0.0, 0.544], [3.079, 3.079, 0.544], [0.0, 7.696, 1.633], [0.0, 10.775, 1.633], [0.0, 1.539, 1.633], [0.0, 4.618, 1.633], [3.079, 7.696, 1.633], [3.079, 10.775, 1.633], [3.079, 1.539, 1.633], [3.079, 4.618, 1.633], [1.539, 4.618, 2.721], [1.539, 7.696, 2.721], [1.539, 10.775, 2.721], [1.539, 1.539, 2.721], [4.618, 4.618, 2.721], [4.618, 7.696, 2.721], [4.618, 10.775, 2.721], [4.618, 1.539, 2.721], [1.539, 6.157, 3.81], [1.539, 9.236, 3.81], [1.539, 0.0, 3.81], [1.539, 3.079, 3.81], [4.618, 6.157, 3.81], [4.618, 9.236, 3.81], [4.618, 0.0, 3.81], [4.618, 3.079, 3.81], [3.08, 3.076, 4.895], [3.079, 6.16, 4.898], [3.08, 9.234, 4.899], [3.079, -0.007, 4.898], [6.157, 3.076, 4.896], [6.158, 6.16, 4.899], [6.156, 9.234, 4.9], [0.0, -0.007, 4.898], [3.08, 1.532, 5.982], [6.158, 1.533, 5.983], [3.079, 4.619, 5.983], [0.001, 4.619, 5.983], [3.079, 10.767, 5.998], [6.156, 7.701, 5.998], [3.08, 7.7, 5.997], [6.156, 10.767, 5.999], [4.619, 1.526, 7.066], [1.542, 1.534, 7.064], [4.619, 4.621, 7.064], [1.541, 4.615, 7.066], [1.54, 10.761, 7.087], [1.54, 7.703, 7.087], [4.618, 7.7, 7.09], [4.617, 10.767, 7.092], [4.621, 3.074, 8.132], [1.541, 12.308, 8.155], [1.542, 3.073, 8.155], [1.541, 6.157, 8.158], [4.618, 12.307, 8.183], [4.617, 6.158, 8.175], [4.616, 9.233, 8.209], [1.539, 9.232, 8.217], [6.142, 3.071, 9.223], [3.102, 3.069, 9.224], [0.023, 0.001, 9.254], [3.058, 0.002, 9.258], [0.013, 6.146, 9.249], [3.067, 6.145, 9.253], [6.147, 9.232, 9.312], [3.086, 9.231, 9.315], [0.005, 4.602, 10.312], [6.166, 1.546, 10.318], [3.083, 4.598, 10.315], [3.079, 1.546, 10.326], [0.004, 10.792, 10.386], [3.068, 10.792, 10.39], [0.004, 7.668, 10.385], [3.069, 7.666, 10.39], [1.544, 4.339, 11.378], [1.54, 1.864, 11.384], [4.626, 4.76, 11.378], [4.627, 1.298, 11.385], [4.615, 11.13, 11.452], [4.616, 7.4, 11.461], [1.533, 10.742, 11.479], [1.533, 7.668, 11.479], [4.644, 2.988, 13.123], [1.555, 5.943, 13.194], [1.482, 9.197, 13.363], [4.55, 9.34, 13.576], [1.482, 0.262, 13.65], [4.687, 5.925, 14.083], [4.565, 0.368, 14.577], [2.16, 3.565, 14.729], [1.448, 7.231, 15.802], [5.443, 3.313, 16.151], [4.466, 8.163, 16.858], [0.932, 10.503, 16.374], [2.702, 4.865, 17.882], [5.751, 5.75, 18.025], [2.372, 1.443, 17.464], [5.527, 0.584, 17.407], [3.771, 10.847, 18.534], [1.086, 8.47, 19.129], [5.288, 2.85, 19.427], [0.836, 12.141, 20.012], [4.083, 7.181, 20.213], [2.254, 2.697, 20.179], [5.326, 9.798, 20.908], [3.872, 0.618, 21.872], [0.929, 5.453, 20.692], [2.626, 9.961, 22.043]]}, "structure_relaxed_in_r2scan": {"lattice_angstrom": [[6.157, 0.0, 0.0], [0.0, 12.314, 0.0], [-2.778, 6.34, 36.923]], "species": ["Pb", "Pb", "Pb", "Pb", "Pb", "Pb", "Au", "Au", "Au", "Si", "Si", "Si", "Si", "Si", "Si", "Si", "Si", "C", "C", "C", "C", "C", "C", "C", "C", "Si", "Si", "Si", "Si", "Si", "Si", "Si", "Si", "C", "C", "C", "C", "C", "C", "C", "C", "Si", "Si", "Si", "Si", "Si", "Si", "Si", "Si", "C", "C", "C", "C", "C", "C", "C", "C", "Si", "Si", "Si", "Si", "Si", "Si", "Si", "Si", "C", "C", "C", "C", "C", "C", "C", "C", "Si", "Si", "Si", "Si", "Si", "Si", "Si", "Si", "C", "C", "C", "C", "C", "C", "C", "C", "Si", "Si", "Si", "Si", "Si", "Si", "Si", "Si", "C", "C", "C", "C", "C", "C", "C", "C", "Si", "Si", "Si", "Si", "Si", "Si", "Si", "Si", "C", "C", "C", "C", "C", "C", "C", "C", "Si", "Si", "Si", "Si", "Si", "Si", "Si", "Si", "C", "C", "C", "C", "C", "C", "C", "C", "Si", "Si", "Si", "Si", "Si", "Si", "Si", "Si", "C", "C", "C", "C", "C", "C", "C", "C", "Si", "Si", "Si", "Si", "Si", "Si", "Si", "Si", "C", "C", "C", "C", "C", "C", "C", "C", "Si", "Si", "Si", "Si", "Si", "Si", "Si", "Si", "Au", "Au", "Au", "Pb", "Pb", "Pb", "Pb", "Pb", "Pb", "Pb", "Pb", "Pb", "Pb", "Au", "Pb", "Au", "Pb", "Pb", "Pb", "Pb", "Pb", "Au", "Au", "Pb", "Pb", "Pb"], "cartesian_positions_angstrom": [[0.497, 10.145, -14.875], [3.436, 8.235, -14.349], [2.606, 4.234, -13.342], [0.086, 1.251, -12.874], [3.227, 11.155, -12.898], [6.157, 7.668, -12.321], [6.131, 4.554, -12.058], [0.003, 10.684, -12.061], [3.087, 1.623, -11.986], [4.355, 4.616, -10.383], [1.859, 7.7, -10.34], [4.305, 7.691, -10.331], [4.833, 1.554, -10.319], [1.795, 4.617, -10.353], [1.736, 10.773, -10.35], [1.334, 1.548, -10.304], [4.452, 10.778, -10.319], [4.611, 3.092, -9.262], [1.551, 6.157, -9.28], [4.585, 6.15, -9.272], [1.555, -0.003, -9.264], [1.532, 3.092, -9.26], [1.572, 9.236, -9.266], [4.628, 0.004, -9.257], [4.602, 9.232, -9.261], [6.148, 6.161, -8.224], [0.008, 9.227, -8.21], [6.148, 3.116, -8.175], [3.079, 3.059, -8.169], [3.087, 0.026, -8.168], [0.01, 12.292, -8.17], [3.074, 6.15, -8.147], [3.083, 9.244, -8.137], [6.158, 7.694, -7.107], [0.002, 1.544, -7.098], [6.155, 4.639, -7.088], [0.006, 10.76, -7.088], [3.074, 4.606, -7.077], [3.084, 10.792, -7.075], [3.079, 1.542, -7.067], [3.076, 7.696, -7.066], [4.619, 4.622, -5.991], [1.533, 4.621, -5.99], [1.534, 1.542, -5.989], [4.625, 7.695, -5.994], [4.625, 1.542, -5.989], [4.626, 10.775, -5.989], [1.532, 7.696, -5.992], [1.54, 10.775, -5.988], [1.536, 0.001, -4.901], [1.536, 3.08, -4.901], [1.538, 6.158, -4.9], [1.538, 9.235, -4.902], [4.622, 0.001, -4.902], [4.621, 3.081, -4.902], [4.619, 6.158, -4.901], [4.62, 9.235, -4.902], [3.079, 9.236, -3.81], [3.079, 0.0, -3.81], [3.079, 3.079, -3.81], [3.079, 6.157, -3.81], [6.157, 9.236, -3.81], [6.157, 0.0, -3.81], [6.157, 3.079, -3.81], [0.0, 6.157, -3.81], [3.079, 10.775, -2.721], [3.079, 1.539, -2.721], [3.079, 4.618, -2.721], [3.079, 7.696, -2.721], [6.157, 10.775, -2.721], [6.157, 1.539, -2.721], [6.157, 4.618, -2.721], [0.0, 7.696, -2.721], [4.618, 7.696, -1.633], [4.618, 10.775, -1.633], [4.618, 1.539, -1.633], [4.618, 4.618, -1.633], [1.539, 7.696, -1.633], [1.539, 10.775, -1.633], [1.539, 1.539, -1.633], [1.539, 4.618, -1.633], [4.618, 9.236, -0.544], [4.618, 0.0, -0.544], [4.618, 3.079, -0.544], [4.618, 6.157, -0.544], [1.539, 9.236, -0.544], [1.539, 0.0, -0.544], [1.539, 3.079, -0.544], [1.539, 6.157, -0.544], [0.0, 6.157, 0.544], [0.0, 9.236, 0.544], [0.0, 0.0, 0.544], [0.0, 3.079, 0.544], [3.079, 6.157, 0.544], [3.079, 9.236, 0.544], [3.079, 0.0, 0.544], [3.079, 3.079, 0.544], [0.0, 7.696, 1.633], [0.0, 10.775, 1.633], [0.0, 1.539, 1.633], [0.0, 4.618, 1.633], [3.079, 7.696, 1.633], [3.079, 10.775, 1.633], [3.079, 1.539, 1.633], [3.079, 4.618, 1.633], [1.539, 4.618, 2.721], [1.539, 7.696, 2.721], [1.539, 10.775, 2.721], [1.539, 1.539, 2.721], [4.618, 4.618, 2.721], [4.618, 7.696, 2.721], [4.618, 10.775, 2.721], [4.618, 1.539, 2.721], [1.539, 6.157, 3.81], [1.539, 9.236, 3.81], [1.539, 0.0, 3.81], [1.539, 3.079, 3.81], [4.618, 6.157, 3.81], [4.618, 9.236, 3.81], [4.618, 0.0, 3.81], [4.618, 3.079, 3.81], [3.081, 3.079, 4.898], [3.079, 6.164, 4.902], [3.08, 9.239, 4.903], [3.078, -0.004, 4.902], [6.156, 3.079, 4.899], [6.158, 6.164, 4.902], [6.156, 9.239, 4.903], [0.001, -0.004, 4.903], [3.081, 1.537, 5.986], [6.159, 1.537, 5.987], [3.081, 4.623, 5.985], [0.002, 4.623, 5.986], [3.081, 10.772, 6.004], [6.158, 7.707, 6.001], [3.081, 7.707, 5.999], [6.157, 10.772, 6.004], [4.62, 1.532, 7.075], [1.542, 1.543, 7.073], [4.62, 4.628, 7.072], [1.543, 4.62, 7.073], [1.542, 10.769, 7.097], [1.543, 7.713, 7.092], [4.62, 7.707, 7.096], [4.619, 10.776, 7.104], [4.621, 3.08, 8.137], [1.543, 12.319, 8.16], [1.546, 3.081, 8.165], [1.546, 6.165, 8.154], [4.619, 12.317, 8.195], [4.621, 6.167, 8.179], [4.621, 9.24, 8.214], [1.542, 9.24, 8.223], [6.14, 3.081, 9.231], [3.108, 3.079, 9.24], [0.029, 0.014, 9.267], [3.055, 0.014, 9.272], [0.023, 6.159, 9.249], [3.066, 6.156, 9.255], [6.15, 9.245, 9.324], [3.092, 9.244, 9.323], [0.008, 4.619, 10.302], [6.166, 1.559, 10.327], [3.092, 4.616, 10.318], [3.076, 1.559, 10.343], [0.015, 10.807, 10.398], [3.072, 10.805, 10.397], [0.009, 7.676, 10.389], [3.074, 7.676, 10.392], [1.544, 4.35, 11.362], [1.535, 1.881, 11.403], [4.64, 4.804, 11.384], [4.629, 1.321, 11.397], [4.621, 11.144, 11.46], [4.622, 7.388, 11.465], [1.545, 10.767, 11.497], [1.54, 7.68, 11.469], [4.68, 3.051, 13.12], [1.539, 5.945, 13.164], [1.45, 9.182, 13.379], [4.524, 9.379, 13.596], [1.412, 0.261, 13.692], [4.664, 5.959, 14.165], [4.448, 0.424, 14.454], [2.144, 3.506, 14.638], [1.393, 7.196, 15.759], [5.469, 3.25, 16.093], [4.367, 8.026, 16.918], [0.608, 10.39, 16.212], [2.593, 4.623, 17.849], [5.715, 5.592, 18.013], [2.268, 1.457, 17.336], [5.471, 0.568, 17.382], [3.812, 10.786, 18.513], [1.209, 8.434, 18.982], [5.284, 2.866, 19.356], [0.893, 12.078, 19.957], [4.088, 7.081, 20.16], [2.125, 2.651, 20.118], [5.374, 9.668, 20.734], [3.991, 0.529, 21.757], [0.943, 5.479, 20.662], [2.643, 9.897, 21.978]]}}], "notes_on_the_results": {"notes": ["the search could add or remove atoms at the chemical potentials given, as if from a reservoir, and the interface energy includes what that gained; had the two crystals been their only source, with pure elements left over, the same cells would give 1.94 J/m², or less if those elements reacted in turn"]}, "run_times": ["structure search with the learned potential PET-MAD (203 atoms): 653 s on 16 vCPUs (AMD EPYC).", "r²SCAN relaxation in our DFT code (203 atoms): 257 s on 16 vCPUs (AMD EPYC).", "r²SCAN single point in our DFT code (203 atoms): 467 s on 16 vCPUs (Intel Xeon)."]}